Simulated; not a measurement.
{"molecule": "BCl2(NMe2)", "what": "The cross section and rate for the ionisation of dichloro(dimethylamino)borane by electrons, with its polarisability, in the gas", "formula": "C2H6BCl2N", "ligands": {"NMe2": "dimethylamido"}, "about": "Each species is calculated as one molecule in vacuum, in its lowest form found. Molecules are chosen to fill series, and some have never been made.", "series": ["The ions of MCl2(NMe2), in the gas", "The ions of B(NMe2)X2, in the gas", "The ions of BCl2X, in the gas", "The ions of BClₙ(NMe2), in the gas", "The ions of BCl₃₋ₙ(NMe2)ₙ, in the gas"], "method": {"structure": "The lowest form found of the neutral, a singlet, from starts that the learned potential OrbMol-v2 proposed. It was relaxed in ωB97X-D3(BJ), in PySCF.", "cross_section": "The binary-encounter-Bethe (BEB) model of Kim and Rudd (Phys. Rev. A 50, 3954), a formula with no fitted constant, on the binding and kinetic energies of Hartree–Fock orbitals from PySCF 2.15.1. Those are in def2-TZVP. The level with the largest share (99%) of the orbital that ωB97X-D3(BJ)'s ion lacks is moved to ωB97M-V's vertical ionisation energy, as is any that lies above that, and the others keep Hartree–Fock's energies, which are often too deep. The rates depend strongly on those levels, so they're rougher than the peak. It's the total over all the ions that a collision gives, but leaves out excitation followed by autoionisation. Orbitals of like energies are listed together. Atoms beyond Ne have that basis uncontracted, and SBKJC core potentials, after Huo and Kim (Chem. Phys. Lett. 319, 576). Ionisation from those cores is left out.", "on_G₀W₀'s_levels": "The same sum, on ωB97X-D3(BJ)'s orbitals in that basis, with their binding energies from PySCF's G₀W₀ (density-fitted, by analytic continuation), and with no level moved. Each estimates a band of the photoelectron spectrum, without spin–orbit coupling, though beyond about 20 eV a real band often breaks up into satellites. Levels that DFT puts deeper than 40 eV only keep DFT's energies, and are marked so. A level's make-up is Löwdin's, in the free atoms' orbitals.", "dipole_and_polarisability": "ωB97M-V without its VV10 term, in PySCF, with all electrons in x2c-TZVPPall and diffuse functions. The polarisability is the electronic part alone, from the dipole in small static fields."}, "checks_against_measurements": ["On 13 measured peak cross sections of main-group molecules (etchants, CO2 and halides of Si, Ga, Ge and Sn), BEB on Hartree–Fock's levels is off by a mean of 1.54 Å² (20.6%), and it misses the limits that were set beforehand (20% in values, 50% in their differences, and 85% of those with the right sign). Its mean signed error is -9.8%, and its largest is 3.71 Å². Its differences between related molecules are 38% off, and 10 of the 11 that are clearly not zero have the right sign. On those 13, BEB on G₀W₀'s levels is off by 22.7%, and misses the limits too. On 7 more (alcohols, oxides of nitrogen and C2H2), which are too few to judge, the two are off by 12.5% and 20.6%, or 16.1% and 19.5% with a rough value for SiMe4.", "The rates, and the cross sections away from the peak, aren't checked.", "On 240 measured photoelectron bands up to 20 eV, of 50 small closed-shell molecules with no metal (matched in order), G₀W₀ is off by a mean of 0.24 eV (1.6%) and at most 1.0 eV, which passes the limit of 3% that was set beforehand. On 58 measured first bands of closed shells, many with heavy atoms, G₀W₀ is off by a mean of 0.15 eV (1.3%) and at most 0.5 eV, which passes the limit of 3% that was set beforehand. Radicals' aren't checked.", "On 16 measured polarisabilities (of hydrides, halides, three metallocenes and OsO4), ωB97M-V is off by a mean of 0.31 Å³ (3.6%), which passes the limit of 6% that was set beforehand, as do its trends. It had no case like this one, so this counts as unchecked."], "vertical_ionisation_energy_eV": {"ωB97M-V": 9.58, "PBE0-D3(BJ)": 9.4, "r²SCAN-D4": 9.24, "B2GP-PLYP-D3(BJ)": 9.61, "CCSD(T)": 9.73}, "Hartree–Fock_orbitals_[binding_eV,kinetic_eV,electrons]": [[10.7, 38.7, 2, "moved to the ionisation energy"], [11.9, 26.3, 2], [12.4, 23.6, 2], [12.9, 25.3, 2], [13.9, 22.1, 2], [14.5, 31.2, 2], [14.8, 30.3, 2], [14.9, 33.8, 2], [15.3, 27.8, 2], [17.2, 25.3, 2], [17.5, 32.6, 2], [17.7, 26.6, 2], [19.4, 34.8, 2], [24.5, 39.6, 2], [26.5, 37.1, 2], [29.5, 15.6, 2], [30.5, 17.1, 2], [33.9, 47.0, 2], [209.4, 296.8, 2], [306.5, 435.9, 4], [424.0, 601.8, 2]], "BEB_cross_section_Å²": {"10 eV": 0.0533, "12 eV": 0.334, "15 eV": 1.52, "20 eV": 4.79, "30 eV": 9.74, "50 eV": 14.0, "70 eV": 14.9, "100 eV": 14.6, "200 eV": 11.5, "500 eV": 6.72, "1000 eV": 4.06}, "its_peak": {"eV": 75, "Å²": 15.0}, "BEB_rate_coefficient_for_Maxwellian_electrons_m³_per_s": {"kT = 2 eV": {"value": 2.6e-16, "with_the_methods'_highest_and_lowest_ionisation_energies": [2.4e-16, 2.9e-16]}, "kT = 3 eV": {"value": 2.3e-15, "with_the_methods'_highest_and_lowest_ionisation_energies": [2.3e-15, 2.5e-15]}, "kT = 5 eV": {"value": 1.7e-14, "with_the_methods'_highest_and_lowest_ionisation_energies": [1.7e-14, 1.7e-14]}, "kT = 10 eV": {"value": 9.6e-14, "with_the_methods'_highest_and_lowest_ionisation_energies": [9.5e-14, 9.8e-14]}}, "on_G₀W₀'s_levels": {"G₀W₀_levels_[binding_eV,kinetic_eV,electrons,make-up]": [[9.9, 39.6, 2, "55% N 2p"], [11.2, 26.6, 2, "95% Cl 3p"], [11.8, 23.9, 2, "99% Cl 3p"], [12.2, 25.7, 2, "92% Cl 3p"], [13.1, 22.2, 2, "66% Cl 3p, 20% B 2p"], [13.7, 32.1, 2, "56% Cl 3p"], [14.0, 30.1, 2, "45% C 2p, 31% H 1s"], [14.0, 34.7, 2, "40% C 2p, 25% H 1s"], [14.6, 28.4, 2, "59% C 2p, 38% H 1s"], [16.0, 25.7, 2, "55% Cl 3p"], [16.3, 33.4, 2, "37% C 2p, 27% N 2p"], [16.4, 26.9, 2, "47% C 2p, 23% N 2p"], [17.8, 35.2, 2, "29% C 2p, 27% N 2p"], [21.9, 40.6, 2, "26% H 1s, 25% C 2s"], [23.6, 38.3, 2, "46% C 2s, 30% H 1s"], [25.0, 15.9, 2, "77% Cl 3s, 20% B 2p"], [25.8, 17.7, 2, "71% Cl 3s"], [29.0, 47.5, 2, "45% N 2s"], [188.6, 296.3, 2, "99% B 1s", "DFT's"], [280.5, 435.5, 4, "99% C 1s", "DFT's"], [392.9, 601.3, 2, "100% N 1s", "DFT's"]], "BEB_cross_section_Å²": {"10 eV": 0.00635, "12 eV": 0.355, "15 eV": 1.99, "20 eV": 5.77, "30 eV": 11.2, "50 eV": 15.7, "70 eV": 16.6, "100 eV": 16.0, "200 eV": 12.6, "500 eV": 7.28, "1000 eV": 4.39}, "its_peak": {"eV": 72, "Å²": 16.6}, "BEB_rate_coefficient_for_Maxwellian_electrons_m³_per_s": {"kT = 2 eV": 3e-16, "kT = 3 eV": 2.8e-15, "kT = 5 eV": 2e-14, "kT = 10 eV": 1.1e-13}, "agreement": "Its first level, at 9.94 eV, is 4% above ωB97M-V's vertical ionisation energy. Its peak is 11% above that on Hartree–Fock's levels, and its rate at kT = 3 eV is 19% above theirs."}, "in_ωB97M-V": {"dipole_moment_D": 3.11, "mean_polarisability_Å³": 11.4}, "atoms_in_ωB97X-D3(BJ)_Å": "B 0.000 0.000 0.000; Cl 0.660 0.367 -1.603; Cl -1.713 -0.449 0.057; C 0.284 -0.230 2.483; N 0.781 0.062 1.146; C 2.190 0.428 1.150; H -0.768 -0.501 2.451; H 0.406 0.646 3.129; H 0.850 -1.059 2.921; H 2.534 0.641 0.141; H 2.345 1.315 1.773; H 2.789 -0.390 1.564", "run_times": ["ωB97X-D3(BJ) relaxations of a neutral species, with its vibrations, and its single points in four functionals and with spin–orbit coupling, and its ions at that structure, its Hartree–Fock orbitals and its dipole in small fields, in PySCF (12 atoms): 362 s on 8 vCPUs (AMD EPYC).", "ωB97X-D3(BJ) single points of a neutral and its cation, with the neutral's Hartree–Fock orbitals and G0W0 levels, in PySCF (12 atoms): 71 s on 4 vCPUs (AMD EPYC)."]}